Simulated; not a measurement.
{"formula": "SrCaMg4Pt2", "space_group": "Amm2", "property": "plasma frequency and Fermi velocity", "method": {"name": "r²SCAN", "program": "The DFT code and BoltzTraP2 26.3.1", "known_error": "In our tests on 28 metals, its plasma frequencies missed the measured ones by 13% in the median and were mostly too high, most of all in the magnets Fe and FeSn, at 1.7 and 2.6 times the measured."}, "notes": ["BoltzTraP2 interpolated the bands from 193 irreducible k-points. The sums over the Fermi surface are at 300 K, without spin–orbit coupling. The plasma frequency is Drude's, unscreened. All electrons are taken to have one mean free path λ, which isn't calculated. Correlations that make electrons heavier are left out."], "structure": {"cell": {"a": 8.092, "b": 4.294, "c": 10.95}, "sites": [["Sr", "2a", 0, 0, 0], ["Ca", "2b", 0.5, 0, 0.109], ["Mg", "4c", 0.1937, 0, 0.7184], ["Mg", "4c", 0.3138, 0, 0.3896], ["Pt", "2a", 0, 0, 0.2842], ["Pt", "2b", 0.5, 0, 0.8234]], "relaxed_in": "r²SCAN", "starting_structure": "a calculated one from the Open Quantum Materials Database"}, "values": {"plasma_frequency_eV": 4.28, "rms_fermi_velocity_1e5_m_per_s": 5.42, "resistivity_times_mean_free_path_1e-16_ohm_m2": 17.2, "lowest_plasma_frequency_eV": 3.24, "highest_plasma_frequency_eV": 5.44, "resistivity_times_mean_free_path_along_best_axis_1e-16_ohm_m2": 12.6, "resistivity_times_mean_free_path_along_worst_axis_1e-16_ohm_m2": 26.1}, "ground_state": {"method": "r²SCAN", "program": "dft", "energy_above_hull_meV_per_atom": 10, "magnetic_order": "none"}, "notes_on_the_results": {"notes": ["The plasma frequency is 5.44 eV along a, 3.85 along b and 3.24 along c, with a root mean square of 4.28. On their own k-mesh, these sums have 0.57 states per eV and atom at the Fermi level.", "The resistivity times λ is 12.6 × 10⁻¹⁶ Ω m² along a, 17.4 along b and 26.1 along c, with a harmonic mean of 17.2."]}, "run_times": {"this_property": ["r²SCAN single point with band energies (8 atoms, 240 k-points, bands at 88 k-points): 36 s on 4 vCPUs (AMD EPYC).", "r²SCAN single point with band energies, 2 runs (8 atoms, 240 k-points): 17 s (bands at 193 k-points) and 30 s (bands at 320 k-points) on 16 vCPUs (AMD EPYC).", "BoltzTraP2, band interpolation and Boltzmann transport, 2 runs (8 atoms, 5 bands): 9 s (88 irreducible k-points) and 9 s (193 irreducible k-points) on 4 vCPUs (AMD EPYC).", "Together these used 16 vCPU-minutes."]}}